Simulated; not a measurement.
{"formula": "CeRhZn", "space_group": "Pnma", "property": "magnetic ground state among collinear orders", "method": {"name": "r²SCAN", "program": "dft", "known_error": "On compounds of Ce, Yb and the actinides in our tests, it told rightly whether a magnet has a net moment or is an antiferromagnet in 29 of 41, and gave moments to 30 of 43 that have no magnetic order. Its competing phases and elements may have used any of our builds. Put on one zero, their energies agreed within 0.13 meV per atom in nine of ten, but about one magnetic run in fifty ended in another state."}, "notes": ["The moments are spins alone, and a site's is that within a sphere whose radius is about 0.4 of its atom's shortest bond.", "A label such as Ce1 counts that element's sites, in the structure's order.", "r²SCAN leaves the 4f electron of trivalent Ce at the Fermi level, which can make an insulator a metal. A partly filled 4f shell has several states in r²SCAN, and a calculation can end in one that is up to 0.1 eV per atom above the lowest.", "r²SCAN can give a metal moments that are too large, or that the real one lacks, and can choose the wrong order.", "The moment on Ce is the spin alone, without the orbital moment, which opposes the spin and is usually larger."], "caution": "Some of these results are doubtful; see the notes after them.", "values": {"magnetic_order": "antiferromagnetic", "kind_of_order_is_decided_in_this_method": false, "net_moment_μB_per_formula_unit": 0.0, "site_moments_μB": {"Ce1": [0.76, -0.76]}, "list_of_orders": [{"order": "the ground state's order (spins opposed in all of the Ce1–Ce1 pairs at 3.85 Å, half at 3.92 Å and half at 7.26 Å)", "energy_meV_per_magnetic_atom": -2.8}, {"order": "spins opposed in all of the Ce1–Ce1 pairs at 3.85 Å, all at 3.92 Å and half at 7.26 Å", "energy_meV_per_magnetic_atom": -2.5}, {"order": "parallel spins", "energy_meV_per_magnetic_atom": 0}, {"order": "spins opposed in all of the Ce1–Ce1 pairs at 3.85 Å, none at 3.92 Å and half at 7.26 Å", "energy_meV_per_magnetic_atom": 0.4}]}, "structure": {"cell": {"a": 7.513, "b": 3.851, "c": 16.113}, "sites": [["Ce", "4c", 0.0633, 0.25, 0.2151], ["Ce", "4c", 0.1788, 0.25, 0.441], ["Rh", "4c", 0.2464, 0.25, 0.8203], ["Rh", "4c", 0.2528, 0.25, 0.0609], ["Zn", "4c", 0.1088, 0.25, 0.651], ["Zn", "4c", 0.4959, 0.25, 0.5583]], "relaxed_in": "r²SCAN", "starting_structure": "a calculated one from the Materials Project"}, "ground_state": {"method": "r²SCAN", "program": "dft", "energy_above_hull_meV_per_atom": 0}, "notes_on_the_results": {"notes": ["By their coarse meshes of k-points, the list's energies can be several meV off.", "The magnetic order is undecided, since the lowest states are too close to rank with confidence. One of them has a net moment of 0.5 μB per formula unit, and the values are for another. Spins are opposed in all of the Ce1–Ce1 pairs at 3.85 Å and in half at 3.92 Å.", "This is the lowest state found from 11 collinear starts. The list's distances and energies, per magnetic atom, are from rougher runs with fewer k-points, on the structure relaxed from parallel spins. With the full k-points, and relaxed only where that promised a gain, this state lies 3.4 meV per magnetic atom below parallel spins. Relaxing this order promised next to no gain, so its structure is the one to which the parallel start relaxed. The list leaves out further states, from +0.9 up. The atoms that count as magnetic here are half of the Ce."]}}